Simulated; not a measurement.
{"formula": "Sr4BiO7", "space_group": "P2_1", "property": "magnetic ground state among collinear orders", "method": {"name": "r²SCAN", "program": "dft", "known_error": "On insulators without a U in our tests, it told rightly whether a magnet has a net moment or is an antiferromagnet in 124 of 135, missed measured ordered moments by 0.4 μB on average, and gave an order to 9 of 22 that really have none. Its competing phases and elements may have used one too. Put on one zero, their energies agreed within 0.13 meV per atom in nine of ten, but about one magnetic run in fifty ended in another state."}, "notes": ["The moments are spins alone, and a site's is that within a sphere whose radius is about 0.4 of its atom's shortest bond.", "A label such as O4 counts that element's sites, in the structure's order.", "The values with spin–orbit coupling rest on a further run, with no atom moved and the spins started along c. All the others leave it out.", "Where the moments lie on non-metals, the gap in r²SCAN can be far narrower than a hybrid functional's."], "caution": "Some of these results are doubtful; see the notes after them.", "structure": {"cell": {"a": 7.071, "b": 6.047, "c": 9.21, "beta": 99.97}, "sites": [["Sr", "2a", -0.0003, 0, 0.3805], ["Sr", "2a", 0.1154, 0.5428, 0.0794], ["Sr", "2a", 0.4023, 0.4968, 0.4404], ["Sr", "2a", 0.4898, 0.4914, 0.871], ["Bi", "2a", 0.2436, 0.003, 0.7525], ["O", "2a", 0.048, 0.4389, 0.3351], ["O", "2a", 0.166, 0.2999, 0.8628], ["O", "2a", 0.2151, 0.8383, 0.9449], ["O", "2a", 0.2645, 0.1896, 0.5664], ["O", "2a", 0.3187, 0.8845, 0.3212], ["O", "2a", 0.3231, 0.7135, 0.6492], ["O", "2a", 0.4617, 0.5513, 0.16]], "relaxed_in": "r²SCAN", "starting_structure": "a calculated one from the Alexandria database"}, "values": {"magnetic_order": "ferromagnetic", "kind_of_order_is_decided_in_this_method": false, "net_moment_μB_per_formula_unit": 1.0, "magnetisation_T": 0.06, "site_moments_μB": {"O4": 0.05, "O5": 0.8, "O7": 0.1}, "with_spin_orbit": {"sizes_of_spin_moments_μB": {"O": {"from": 0.0, "to": 0.8}}, "net_spin_moment_μB_per_formula_unit": 1.0}, "without_it_on_the_same_k_points": {"sizes_of_spin_moments_μB": {"O": {"from": 0.0, "to": 0.8}}, "net_spin_moment_μB_per_formula_unit": 1.0}, "list_of_orders": [{"order": "parallel spins", "energy_meV_per_magnetic_atom": 0}, {"order": "spins opposed in none of the O5–O5 pairs at 4.86 Å, all at 6.74 Å and all at 7.43 Å", "energy_meV_per_magnetic_atom": 0.1}, {"order": "spins opposed in all of the O5–O5 pairs at 4.86 Å, none at 6.74 Å and all at 7.43 Å", "energy_meV_per_magnetic_atom": 0.1}, {"order": "spins opposed in none of the O5–O5 pairs at 4.86 Å, none at 6.74 Å and all at 7.43 Å", "energy_meV_per_magnetic_atom": 0.1}]}, "ground_state": {"method": "r²SCAN", "program": "dft", "energy_above_hull_meV_per_atom": 52}, "notes_on_the_results": {"notes": ["By their coarse meshes of k-points, the list's energies can be several meV off.", "The lowest orders that were compared lie within 1 meV per magnetic atom of each other, so in this method the crystal would order only below about 10 K, if at all, unless other pairs of spins couple more strongly.", "The magnetic order is undecided, since the lowest states are too close to rank with confidence. One of them has opposed spins and no net moment, and the values are for another.", "This is the lowest state found from 11 collinear starts. The list's distances and energies, per magnetic atom, are from rougher runs with fewer k-points, on the structure relaxed from parallel spins. With the full k-points, and relaxed only where that promised a gain, the best other state lies 0.1 meV per magnetic atom higher. In the rougher runs, an opposed order at +0.2 meV per magnetic atom has a gap in r²SCAN that is 0.09 eV wider than parallel spins'. The list leaves out further states, from +0.2 up. The atoms that count as magnetic here are 1/7 of the O."]}}